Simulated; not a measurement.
{"formula": "La2Pt3AgAl4", "space_group": "P-4m2", "property": "electric field gradients and quadrupole couplings", "method": {"name": "r²SCAN", "program": "dft", "known_error": "In our tests on 74 crystals, 83 quadrupole couplings of various elements lay typically 10% from the measured ones, and within 25% four times in five, though small ones can be far off."}, "notes": ["Spin–orbit coupling is left out, which can move the gradients at and beside Pt. In our tests it moved some heavy elements' by next to nothing, and Bi's in Bi₂Se₃ by over half."], "caution": "Some of these results are doubtful; see the notes after them.", "values": {"sites": null}, "structure": {"cell": {"a": 4.378, "c": 10.386}, "sites": [["La", "2g", 0, 0.5, 0.2546], ["Pt", "1a", 0, 0, 0], ["Pt", "2g", 0, 0.5, 0.6289], ["Ag", "1b", 0.5, 0.5, 0], ["Al", "1c", 0.5, 0.5, 0.5], ["Al", "1d", 0, 0, 0.5], ["Al", "2g", 0, 0.5, 0.8696]], "relaxed_in": "r²SCAN", "starting_structure": "a calculated one from the Alexandria database"}, "ground_state": {"method": "r²SCAN", "program": "dft", "energy_above_hull_meV_per_atom": 22, "magnetic_order": "none"}, "notes_on_the_results": {"notes": ["The gradients are for atoms at rest. Vzz is the tensor's principal value of largest size, in 10²¹ V/m², and η its asymmetry. A site's number counts its element's sites in the structure's order. None is given as a value, since a gradient at Pt didn't settle.", "The gradient at Pt1 didn't settle, since its Vzz of about −0.36 changes by 0.12 on a coarser mesh of k-points.", "At Pt2, Vzz = −1.69 at right angles to c and η = 0.72. A coarser mesh of k-points changes it by 13%.", "By Löwdin's projections, Pt2's d orbitals hold 9.02 electrons, and dxy + dx²−y² − (dxz + dyz)/2 − dz² is +0.01, with z along the axis of Vzz. These counts move charge from anions to cations, so they compare only between sites with like neighbours, and to about 0.03 electron. A positive imbalance makes Vzz more positive, but uneven p orbitals, which aren't counted, often outweigh it.", "Vzz at other sites: La +7.64, Ag +3.24, Al1 −0.23, Al2 −0.18, Al3 +1.19.", "At another element's site that isn't called unsure, a coarser mesh of k-points may change the gradient by up to a quarter, or by 0.04 × 10²¹ V/m² where it is small."]}, "run_times": {"this_property": ["r²SCAN single point with electric field gradients, 2 runs (10 atoms, 800 eV cutoff): 37 s (968 k-points) and 73 s (1,960 k-points) on 16 vCPUs (AMD EPYC).", "r²SCAN single point (10 atoms, 432 k-points): 36 s on 4 vCPUs (AMD EPYC).", "Together these used 32 vCPU-minutes."]}}